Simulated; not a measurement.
{"formula": "Ba2YSbO6", "space_group": "Fm-3m", "property": "spin–orbit splittings at the band edges", "method": {"name": "r²SCAN with spin–orbit coupling", "program": "dft", "known_error": "In our tests on 11 semiconductors with no atom heavier than tellurium, r²SCAN's split-off energies were typically 5% under the measured ones (in Carrier and Wei, arXiv:cond-mat/0403409), while its gaps are usually too narrow, and its spin splittings have had only one test against measurement (Sakano et al., arXiv:1205.3005)."}, "notes": ["The bands, and so the gap, were made self-consistent with spin–orbit coupling, with no atom moved.", "The crystal has an inversion, which with time reversal keeps every level twofold, so no band's spins are split.", "The remaining notes are on the crystal's structure and ground state.", "The gap in r²SCAN is typically 20 to 30% too narrow, by our tests."], "values": {"r²SCAN_gap_without_the_coupling_eV": 4.76, "r²SCAN_gap_with_the_coupling_eV": 4.76, "valence_top_at": "Γ", "conduction_bottom_at": "Γ", "valence_split_off_energy_eV": 0.018, "valence_spin_splitting_meV": 0, "valence_spin_splitting_coefficient_α_eV_Å": 0, "conduction_spin_splitting_meV": 0, "conduction_spin_splitting_coefficient_α_eV_Å": 0}, "structure": {"cell": {"a": 8.434}, "sites": [["Ba", "8c", 0.25, 0.25, 0.25], ["Y", "4a", 0, 0, 0], ["Sb", "4b", 0.5, 0.5, 0.5], ["O", "24e", 0.2639, 0, 0]], "relaxed_in": "r²SCAN", "starting_structure": "a calculated one from the Materials Project"}, "ground_state": {"method": "r²SCAN", "program": "dft", "energy_above_hull_meV_per_atom": 0, "magnetic_order": "none"}, "notes_on_the_results": {"notes": ["Without the coupling, the valence edge at Γ is a threefold level. With it, the edge there is fourfold, counting spins, and a twofold level lies 18 meV lower, which is the split-off energy.", "Without the coupling, the conduction edge isn't a threefold level that lies clear of the other bands, so it gets no split-off energy.", "The remaining notes are on the crystal's structure and ground state.", "The crystal's relaxation began in space group Pn-3 with 40 atoms in the primitive cell, and ended within 0.03 Å of the higher symmetry of space group Fm-3m."]}, "run_times": {"this_property": ["r²SCAN+SOC single point with band energies (10 atoms, 4×4×4 k-mesh, with a search for the band edges over many further k-points): 6 s on 16 vCPUs (Intel Xeon)."]}}